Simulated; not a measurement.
{"formula": "CdV2(P2O7)2", "space_group": "P-1", "property": "lattice thermal conductivity", "of": {"temperature_K": 600}, "method": {"name": "the phonons' Boltzmann equation with three-phonon, four-phonon and isotope scattering but none by spins, and wave-like tunnelling between branches, on forces from r²SCAN+U", "program": "The DFT code, phono3py 4.13 and FourPhonon 1.3, with our own scripts for the force constants", "known_error": "In our test of r²SCAN near 300 K on 7 crystals with such strongly damped phonons, it was typically a factor of 1.4 from the measured value, and mostly too low. None of those was a metal or a magnet, or held hydrogen."}, "notes": ["The conductivity is a mean over directions, for the perfect lattice as it is at 0 K, whether or not that survives to this temperature.", "The force constants were fitted to the forces in 142 randomly displaced supercells, with Born charges found by perturbation theory with PBEsol+U, on the crystal as relaxed in that, with a U of 2.4 eV on V.", "The forces are those of the ferromagnetic state that was calculated, at 0 K. Heat that the spins carry is left out, and so is their scattering of phonons. That scattering would lower the lattice's part, above all where the spins are disordered. In our test at 300 K, MnF₂, MnO and MnTe, and NiO and Fe₂O₃ with a U, came out at 0.7 to 1.4 times their measured conductivities, but Cr₂O₃ at 3.4 times.", "The strongest bonds set the cubic forces' share, which says little of a loosely held atom.", "The carriers' medians are weighted by the heat that each mode carries, and that of the free path needn't be the product of the other two. These medians follow whichever modes still carry the heat, so more scattering can raise them.", "Branches are counted from the lowest at each wavevector.", "The phonons' mesh has 315 wavevectors, and a listed mode's share of the heat is that of all its equivalent wavevectors together. The modes nearest Γ also stand for the longer waves that the mesh misses, so their shares, and those of the lowest frequencies, depend on the mesh. The four-phonon rates are sampled at random, so the lifetime and share of a mode that is scattered mostly that way can be far off.", "Tunnelling between branches is in the conductivity, and is left out of the shares of the heat and of the medians.", "The heat capacity and the diffusivity too are the vibrations' alone.", "Wavevectors q are in the reciprocal axes of the conventional cell.", "The remaining notes are on the crystal's structure and ground state.", "In our tests on oxides, the gap in r²SCAN with a U missed measured ones by 0.5 eV on average, and was about as often too wide as too narrow.", "r²SCAN+U can choose the wrong magnetic order, or give one to a crystal that really has none."], "caution": "Some of these results are doubtful; see the notes after them.", "structure": {"cell": {"a": 4.794, "b": 7.005, "c": 7.794, "alpha": 89.22, "beta": 87.81, "gamma": 73.06}, "sites": [["Cd", "1a", 0, 0, 0], ["V", "1b", 0, 0, 0.5], ["V", "1e", 0.5, 0.5, 0], ["P", "2i", 0.0323, 0.3847, 0.248], ["P", "2i", 0.3864, 0.2088, 0.7211], ["O", "2i", 0.076, 0.2224, 0.3786], ["O", "2i", 0.105, 0.6681, 0.9149], ["O", "2i", 0.1805, 0.0764, 0.7321], ["O", "2i", 0.1991, 0.4284, 0.6691], ["O", "2i", 0.3093, 0.4405, 0.2082], ["O", "2i", 0.3876, 0.8437, 0.4215], ["O", "2i", 0.492, 0.7768, 0.1011]], "relaxed_in": "r²SCAN+U (U = 1 eV on V)", "starting_structure": "a measured one from the Crystallography Open Database"}, "values": {"conductivity_W_per_m_K": 1.6, "conductivity_by_axis_W_per_m_K": {"a": 1.7, "b": 1.7, "c": 1.4}, "principal_conductivities_W_per_m_K": [1.3, 1.7, 1.8], "isotopically_pure_conductivity_W_per_m_K": 1.6, "conductivity_in_100_nm_grains_W_per_m_K": 1.5, "conductivity_by_axis_within_one_100_nm_grain_W_per_m_K": {"a": 1.6, "b": 1.6, "c": 1.3}, "frequency_below_which_heat_is_carried_in_100_nm_grains_cm-1": {"50%": 130, "90%": 607}, "percent_of_heat_by_the_lowest_three_branches_in_100_nm_grains": 34, "lattice_thermal_diffusivity_mm2_per_s": 0.53, "isochoric_heat_capacity_MJ_per_m3_K": 2.98, "heat_carriers": {"median_free_path_nm": 1.3, "median_speed_km_per_s": 2.4, "median_lifetime_ps": 0.55, "percent_of_heat_capacity_that_carries_half_the_heat": 3.7}, "frequency_below_which_heat_is_carried_cm-1": {"50%": 121, "90%": 576}, "percent_of_heat_by_frequency_cm-1": {"0 to 200": 68, "200 to 400": 16, "400 to 600": 7, "600 to 800": 1, "800 to 1000": 1, "1000 to 1200": 5, "over 1200": 2}, "percent_of_heat_by_branch": {"1": 9, "2": 20, "3": 8, "4": 7, "5": 3, "6": 3, "7 to 63": 50}, "modes_that_carry_the_most_heat": [{"branch": 2, "at": "q = (1/9, 0, 0)", "equivalent_wavevectors": 2, "frequency_cm-1": 32, "speed_km_per_s": 4.1, "lifetime_ps": 9.4, "percent_of_heat": 3.5}, {"branch": 2, "at": "q = (0, 1/7, 0)", "equivalent_wavevectors": 2, "frequency_cm-1": 26, "speed_km_per_s": 3.7, "lifetime_ps": 8.8, "percent_of_heat": 2.4}, {"branch": 1, "at": "q = (1/9, 1/7, 0)", "equivalent_wavevectors": 2, "frequency_cm-1": 31, "speed_km_per_s": 3.7, "lifetime_ps": 6.7, "percent_of_heat": 2.0}, {"branch": 1, "at": "q = (0, 1/7, 0)", "equivalent_wavevectors": 2, "frequency_cm-1": 24, "speed_km_per_s": 4.1, "lifetime_ps": 5.3, "percent_of_heat": 1.8}, {"branch": 2, "at": "q = (1/9, 0, 1/5)", "equivalent_wavevectors": 2, "frequency_cm-1": 40, "speed_km_per_s": 5.2, "lifetime_ps": 2.4, "percent_of_heat": 1.4}, {"branch": 4, "at": "q = (0, 1/7, 0)", "equivalent_wavevectors": 2, "frequency_cm-1": 52, "speed_km_per_s": 6.1, "lifetime_ps": 1.9, "percent_of_heat": 1.4}, {"branch": 4, "at": "q = (0, 1/7, 1/5)", "equivalent_wavevectors": 2, "frequency_cm-1": 67, "speed_km_per_s": 5.2, "lifetime_ps": 2.2, "percent_of_heat": 1.3}, {"branch": 2, "at": "q = (1/9, −1/7, 0)", "equivalent_wavevectors": 2, "frequency_cm-1": 44, "speed_km_per_s": 3.3, "lifetime_ps": 5.7, "percent_of_heat": 1.1}], "heat_capacity_weighted_anharmonic_linewidth_percent_of_frequency": 6.2, "cubic_forces_at_classical_thermal_displacements_percent_of_harmonic": 18, "four_phonon_percent_of_heat_carrying_phonons_scattering": 23, "tunnelling_percent_of_conductivity": 47}, "ground_state": {"method": "r²SCAN+U", "program": "dft", "energy_above_hull_meV_per_atom": 0, "magnetic_order": "ferromagnetic", "kind_of_order_is_decided_in_this_method": false}, "notes_on_the_results": {"notes": ["The direction of the lowest principal value lies 26° from c.", "The conductivity would be 20% higher without four-phonon scattering, and unchanged in the relaxation-time approximation.", "Our own correction for the longest sound waves, which phono3py's mesh samples poorly, gives 5% of the conductivity.", "The grains' walls are taken to scatter every phonon. The conductivity in grains includes 0.75 W/(m K) of tunnelling, which was calculated again with the walls' scattering added to the modes' widths. The values by axis within one grain include tunnelling.", "Tunnelling isn't calculated again for the mean values without four-phonon scattering and with one isotope of each element, but is held at 0.75 W/(m K).", "By the fitted force constants, the lowest optical mode at Γ is 45 cm⁻¹, moving the atoms mostly along a, with 78% of its kinetic energy on Cd and 12% on O; and the lowest mode of the waves that double the cell, at q = (0, 0, 1/2), is 36 cm⁻¹, moving the atoms mostly along a, with 90% of its kinetic energy on Cd. Under 40 cm⁻¹ the fit can be off by tens of cm⁻¹, and can hide a weak instability. A mode can be low because its atoms are heavy, so these shares needn't show which atom is held most loosely.", "At 600 K its phonons are strongly damped. Heat then also shifts their frequencies, which is left out, and can change the value by a third or more.", "A separate calculation of its harmonic spectrum, by frozen waves, found no imaginary mode at its own wavevectors.", "The remaining notes are on the crystal's structure and ground state.", "The magnetic order is undecided, since the lowest states are too close to rank with confidence.", "The gap depends on the order: in r²SCAN+U and on the same k-points, another state, with opposed spins and no net moment, has a gap that is 0.17 eV wider."]}, "run_times": {"this_property": ["Drawing of randomly displaced supercells: 4 s on 4 vCPUs (Intel Xeon).", "r²SCAN+U single point, 146 runs (spin-polarised): from 20 s (63 atoms, 2×2×2 k-mesh) to 5.2 min (105 atoms, 18 k-points) on 16 vCPUs, summing to 3.4 h.", "PBEsol+U single point, 4 runs (21 atoms, spin-polarised): from 11 s (24 k-points, light settings) to 26 s (48 k-points) on 4 vCPUs (AMD EPYC), summing to 74 s.", "PBEsol+U single point (21 atoms, 168 k-points, spin-polarised): 19 s on 16 vCPUs (AMD EPYC).", "PBEsol+U search for the lowest filling of the orbitals, 2 runs (21 atoms, 12 k-points, spin-polarised, light settings): 10 to 54 s each on 4 vCPUs (AMD EPYC).", "PBEsol+U relaxation (21 atoms, 48 k-points, spin-polarised, 7 steps): 17 s on 16 vCPUs (AMD EPYC).", "PBEsol+U single point with band energies, 2 runs (21 atoms, 168 k-points, spin-polarised): 20 s (bands at 38 k-points) and 30 s (bands at 157 k-points) on 16 vCPUs (AMD EPYC).", "PBEsol+U DFPT permittivity and Born charges with their ground state (21 atoms, 96 k-points, further k-points of its own for the field's response, spin-polarised): 79 s on 16 vCPUs (AMD EPYC).", "phono3py and FourPhonon, phonon Boltzmann transport with three-phonon scattering and randomly sampled four-phonon processes, after a fit of force constants to given forces (21 atoms, 315 three-phonon q-points): 17 min on 16 vCPUs (Intel Xeon).", "Together these used 60 vCPU-hours."]}}